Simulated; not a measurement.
{"formula": "Tl2U3TaO12", "space_group": "P-1", "property": "band gap", "method": {"name": "HSE06, without phonons or spin–orbit coupling", "program": "dft", "known_error": "We have no test on such magnets, and in our tests on four magnetic dioxides of actinides HSE06 missed the measured gap by 0.3 eV on average."}, "notes": ["The least direct gap is taken within one spin.", "Spin–orbit coupling, which is left out, may narrow this gap.", "In our tests on 202 insulators with thallium, it took 0.15 eV off the gap in the median, and up to 1.0.", "Coordinates of k are in the reciprocal axes of the conventional cell.", "The remaining notes are on the crystal's structure and ground state.", "The ground state's moments on uranium are the spins alone, without the orbital moments that spin–orbit coupling brings. The real moments on uranium, and their order, may be quite different, or they may vanish.", "An order of f orbitals can distort a crystal far more here than it really does.", "r²SCAN+U can choose the wrong magnetic order, or give one to a crystal that really has none."], "caution": "The crystal's structure or ground state is in some doubt; see the notes after the results.", "structure": {"cell": {"a": 7.698, "b": 7.701, "c": 7.716, "alpha": 62.29, "beta": 61.79, "gamma": 61.74}, "sites": [["Tl", "2i", 0.0306, 0.3169, 0.3019], ["U", "1a", 0, 0, 0], ["U", "1e", 0.5, 0.5, 0], ["U", "1f", 0.5, 0, 0.5], ["Ta", "1d", 0.5, 0, 0], ["O", "2i", 0.1825, 0.6786, 0.0589], ["O", "2i", 0.1945, 0.0614, 0.668], ["O", "2i", 0.1997, 0.0597, 0.0641], ["O", "2i", 0.4287, 0.3201, 0.3055], ["O", "2i", 0.4352, 0.2971, 0.9503], ["O", "2i", 0.4398, 0.9499, 0.2964]], "relaxed_in": "r²SCAN+U (U = 1 eV on uranium)", "starting_structure": "a calculated one from the Alexandria database"}, "values": {"band_gap_eV": 2.86, "gap_type": "between opposite spins", "valence_top_at": "zone-boundary point k = (0.5, 0, 0)", "conduction_bottom_at": "zone-boundary point k = (0.5, 0.5, 0.5)", "least_direct_gap_eV": 2.88, "least_direct_gap_at": "zone-boundary point k = (0.5, 0, 0)", "band_gap_with_spin_orbit_eV": null, "sizes_of_the_largest_moments_within_atomic_spheres_μB": {"U": 0.87}}, "ground_state": {"method": "r²SCAN+U", "program": "dft", "energy_above_hull_meV_per_atom": 52, "band_gap_eV": 1.46, "band_gap_with_spin_orbit_eV": 1.11, "magnetic_order": "ferromagnetic", "kind_of_order_is_decided_in_this_method": false}, "notes_on_the_results": {"notes": ["The valence top is in the majority spin, and the conduction bottom in the other.", "HSE06 with spin–orbit coupling isn't set up here for magnets. The change that the coupling makes in r²SCAN+U would leave a gap of 2.51 eV, but what it does to this partly filled shell there needn't hold in HSE06.", "The remaining notes are on the crystal's structure and ground state.", "The crystal's relaxation moved far from the starting structure.", "The crystal's relaxation began in space group R-3m with 18 atoms in the primitive cell, and didn't keep that symmetry.", "The magnetic order is undecided, since the lowest states are too close to rank with confidence. The spins lie 7.7 Å or more apart and hardly couple, so they would be paramagnetic at all but the lowest temperatures."]}, "run_times": {"this_property": ["HSE06 single point with band energies, 2 runs (18 atoms, 3×3×3 k-mesh, bands at 7 k-points, spin-polarised): 7.2 to 12 min each on 16 vCPUs (Intel Xeon).", "PBEsol+U single point, 2 runs (18 atoms, 12 k-points, spin-polarised): 37 to 63 s each on 4 vCPUs (Intel Xeon).", "PBEsol+U search for the lowest filling of the orbitals (18 atoms, 12 k-points, spin-polarised, light settings): 4.0 min on 4 vCPUs (Intel Xeon).", "Together these used 5.6 vCPU-hours."]}}